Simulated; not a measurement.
{"formula": "LaYRh4Sn2", "space_group": "P-6m2", "property": "Mössbauer parameters", "of": {"nucleus": "119Sn"}, "method": {"name": "r²SCAN", "program": "dft", "known_error": "In our tests its isomer shifts missed 27 measured ones by 0.12 mm/s on average, and its splittings were typically a quarter off, and too large for tin(II)."}, "notes": ["The parameters are for atoms at rest. Velocities are for the γ ray of 23.87 keV. The splitting has the sign of eQVzz, for the excited level's tabulated quadrupole moment Q of −132 mb (Stone, IAEA, INDC(NDS)-0833, 2021).", "The isomer shift is against CaSnO₃ or SnO₂, from the density at the nucleus by a straight line that is fitted to the measured shifts of 27 sites. How well it ranks similar crystals hasn't been tested.", "Spin–orbit coupling is left out, which can move the gradients at and beside Sn. In our tests it moved some heavy elements' by next to nothing, and Bi's in Bi₂Se₃ by over half."], "structure": {"cell": {"a": 4.476, "c": 9.301}, "sites": [["La", "1a", 0, 0, 0], ["Y", "1d", "1/3", "2/3", 0.5], ["Rh", "2g", 0, 0, 0.3367], ["Rh", "2h", "1/3", "2/3", 0.1802], ["Sn", "2i", "2/3", "1/3", 0.2627]], "relaxed_in": "r²SCAN", "starting_structure": "a calculated one from the Open Quantum Materials Database"}, "values": {"sites": {"Sn": {"isomer_shift_mm_per_s": 1.62, "quadrupole_splitting_mm_per_s": -1.2, "Vzz_1e21_V_per_m2": 14.5, "asymmetry": 0, "Vzz_axis": "along c"}}}, "ground_state": {"method": "r²SCAN", "program": "dft", "energy_above_hull_meV_per_atom": 40, "magnetic_order": "none"}, "notes_on_the_results": {"notes": ["By Löwdin's projections, Sn's valence shell holds 1.33 s and 2.72 p electrons, of which the p orbital along the axis of Vzz holds 0.86 electrons, and the two across it 0.93 each on average. These counts move charge from anions to cations, so they compare only between sites with like neighbours, and to about 0.03 electron. In our tests an imbalance of under 0.2 electron followed the gradient poorly. In a few test crystals an s electron was worth about +3.6 mm/s of shift, and a p electron −0.4."]}, "run_times": {"this_property": ["r²SCAN single point with electric field gradients (8 atoms, 2,916 k-points): 20 s on 16 vCPUs (AMD EPYC).", "r²SCAN single point with electric field gradients (8 atoms, 1,372 k-points): 41 s on 4 vCPUs (AMD EPYC).", "r²SCAN single point (8 atoms, 726 k-points): 36 s on 4 vCPUs (AMD EPYC).", "Together these used 10 vCPU-minutes."]}}